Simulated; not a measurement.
{"formula": "ScCu5Sn2", "space_group": "P4/mmm", "property": "relaxed structure and formation energy", "method": {"name": "r²SCAN", "program": "dft", "known_error": "On alloys and other crystals with few anions or none in our tests, it missed measured formation enthalpies by 0.05 eV per atom and volumes by 1.5% on average. Its competing phases and elements may have used any of our builds. Put on one zero, their energies agreed within 0.13 meV per atom in nine of ten, but about one magnetic run in fifty ended in another state."}, "notes": ["A learned potential took the relaxation's first steps, and DFT finished it. No distortion of lower symmetry was looked for, except any that an order of spins or orbitals brings, so the crystal may be unstable against one.", "The values with spin–orbit coupling rest on a further run, with no atom moved. All the others leave it out.", "The hull is built from a list of measured and predicted phases of these elements, in the same method. Most of those were relaxed by a learned potential and then loosely by DFT, which in a few left the potential's cell as it was.", "In our tests the cohesive energies of 22 transition metals missed by 0.4 eV per atom on average, and a compound carries its elements' errors in proportion.", "The states at the Fermi level are averaged over about 0.1 eV.", "A label such as Cu1 counts that element's sites, in the structure's order.", "The formation energy is relative to hcp Sc (ferromagnetic in r²SCAN, unlike the real metal; the moments lower that metal by about 40 meV per Sc atom), fcc Cu and grey Sn.", "Our list of phases has no other structure of this formula, so none was compared.", "r²SCAN puts grey tin, the reference for Sn, about 0.1 eV per atom too far below white tin, the metal (against the real difference in Mehl et al., arXiv:2010.07168). So a metal's formation energy can be about 0.1 eV too high for each Sn atom, as our fit to measured intermetallics also finds, with a wide scatter. That changes its energy above the hull only where elemental Sn is a competing phase."], "structure": {"cell": {"a": 4.267, "c": 6.727}, "sites": [["Sc", "1a", 0, 0, 0], ["Cu", "1d", 0.5, 0.5, 0.5], ["Cu", "4i", 0, 0.5, 0.2728], ["Sn", "1b", 0, 0, 0.5], ["Sn", "1c", 0.5, 0.5, 0]], "relaxed_in": "r²SCAN", "before_relaxation": {"source": "a calculated one from the Open Quantum Materials Database", "space_group": "P4/mmm", "cell": {"a": 4.376, "c": 6.53}, "sites": [["Sc", "1a", 0, 0, 0], ["Cu", "1d", 0.5, 0.5, 0.5], ["Cu", "4i", 0, 0.5, 0.272], ["Sn", "1b", 0, 0, 0.5], ["Sn", "1c", 0.5, 0.5, 0]]}}, "values": {"formation_energy_eV_per_atom": -0.103, "energy_above_hull_meV_per_atom": 125, "cohesive_energy_eV_per_atom": 3.86, "band_gap_eV": 0.0, "states_at_fermi_level_per_eV_per_atom": 0.32, "unenhanced_sommerfeld_coefficient_mJ_per_K2_per_mol_of_atoms": 0.76, "density_g_per_cm3": 8.13, "volume_Å3_per_atom": 15.31, "magnetic_order": "none", "formation_energy_with_spin_orbit_eV_per_atom": -0.101, "band_gap_with_spin_orbit_eV": 0.0, "states_at_fermi_level_with_spin_orbit_per_eV_per_atom": 0.32, "dimensions_of_bonding": 3, "is_polar": false, "nearest_neighbours_Å": {"Cu–Cu": 2.62, "Cu–Sn": 2.62, "Sc–Cu": 2.81}, "neighbours": {"Sc": "8 Cu at 2.81 Å and 6 Sn (4 at 3.02 and 2 at 3.36 Å)", "Cu1": "8 Cu at 2.62 Å and 4 Sn at 3.02 Å", "Cu2": "7 Cu (2 at 2.62, 4 at 3.02 and 1 at 3.06 Å), 4 Sn (2 at 2.62 and 2 at 2.81 Å) and 2 Sc at 2.81 Å", "Sn1": "12 Cu (8 at 2.62 and 4 at 3.02 Å) and 2 Sc at 3.36 Å", "Sn2": "8 Cu at 2.81 Å and 4 Sc at 3.02 Å"}, "lowest_mixture_of_other_formulas": [{"formula": "Cu", "share_of_atoms": 0.5}, {"formula": "ScCuSn", "space_group": "F-43m", "share_of_atoms": 0.375, "formation_energy_eV_per_atom": -0.607, "structure_is_by_analogy": true}, {"formula": "Sn", "share_of_atoms": 0.125}], "energy_above_that_mixture_meV_per_atom": 125}, "notes_on_the_results": {"notes": ["No lower state came from starting with parallel or opposed spins."]}, "run_times": {"relaxation_and_ground_state": ["The learned potential PET-MAD, first guess at the structure, which DFT may not use (8 atoms): 13 s on 4 vCPUs (Intel Xeon).", "r²SCAN single point, 10 runs: from 5 s (8 atoms, 294 k-points, light settings) to 23 s (16 atoms, 144 k-points, spin-polarised, light settings) on 4 vCPUs (AMD EPYC), summing to 2.0 min.", "r²SCAN single point (16 atoms, 144 k-points, spin-polarised, light settings): 9 s on 16 vCPUs (AMD EPYC).", "r²SCAN relaxation (8 atoms, 294 k-points, 4 steps): 20 s on 4 vCPUs (AMD EPYC).", "r²SCAN relaxation (8 atoms, 640 k-points, 4 steps): 10 s on 16 vCPUs (AMD EPYC).", "r²SCAN single point with band energies (8 atoms, 384 k-points, bands at 186 k-points): 17 s on 4 vCPUs (AMD EPYC).", "r²SCAN single point with density of states (8 atoms, 245 k-points, 1,960-point k-mesh for the density of states): 13 s on 4 vCPUs (AMD EPYC).", "r²SCAN+SOC single point with density of states (8 atoms, 245 k-points, 1,960-point k-mesh for the density of states): 27 s on 16 vCPUs (AMD EPYC).", "Together these used 25 vCPU-minutes."]}}